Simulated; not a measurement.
{"formula": "CsHoZnTe3", "space_group": "Cmcm", "property": "lattice thermal conductivity", "of": {"temperature_K": 300}, "method": {"name": "the phonons' Boltzmann equation with three-phonon, four-phonon and isotope scattering, and wave-like tunnelling between branches, on forces from r²SCAN+rVV10", "program": "Our DFT code, phono3py 4.13 and FourPhonon 1.3, with our own scripts for the force constants", "known_error": "In our test of r²SCAN near 300 K on 44 crystals that are bonded in three dimensions, it lay typically 13% above single crystals' measured values and 50% above polycrystals', and one in ten was off by a factor of 2."}, "notes": ["The conductivity is a mean over directions, for the perfect lattice as it is at 0 K, whether or not that survives to this temperature.", "The force constants were fitted to the forces in 118 randomly displaced supercells, with Born charges found by perturbation theory in our DFT code with r²SCAN.", "The strongest bonds set the cubic forces' share, which says little of a loosely held atom.", "The carriers' medians are weighted by the heat that each mode carries, and that of the free path needn't be the product of the other two. These medians follow whichever modes still carry the heat, so more scattering can raise them.", "The carriers' speed along a direction is only its part that way, and the figures that name no direction are of the mean.", "Branches are counted from the lowest at each wavevector.", "The phonons' mesh has 750 wavevectors, and a listed mode's share of the heat is that of all its equivalent wavevectors together. The modes nearest Γ also stand for the longer waves that the mesh misses, so their shares, and those of the lowest frequencies, depend on the mesh.", "Tunnelling between branches is in the conductivity, and is left out of the shares of the heat and of the medians.", "The 4f levels of Ho, which scatter phonons and hold heat in a real crystal, are left out.", "An element's sites are numbered in the order in which the structure lists them.", "Wavevectors q are in the reciprocal axes of the conventional cell. After ≡ comes the shortest equivalent one.", "Our tests of these vibrations against measurement had no crystal with a partly filled 4f shell in the core.", "The values leave out spin–orbit coupling.", "The remaining notes are on the crystal's structure and ground state.", "Ho is calculated as trivalent, with its 4f electrons held in the core, so their moment and levels are left out. Its PAW file is pslibrary's, regenerated with an added f projector that was set by agreement with VASP.", "The gap in r²SCAN+rVV10 is typically 20 to 30% too narrow, by our tests.", "With spin–orbit coupling a gap in r²SCAN+rVV10 is usually too narrow, so it needn't be nearer the real one than the gap without.", "The ground state's values with spin–orbit coupling are our DFT code's without it, plus the changes that VASP finds in r²SCAN, since our DFT code can't add it with our PAW files that hold 4f electrons in the core."], "caution": "The crystal's structure or ground state is in some doubt; see the notes after the results.", "structure": {"cell": {"a": 4.364, "b": 16.744, "c": 11.568}, "sites": [["Cs", "4c", 0, 0.2554, 0.25], ["Ho", "4a", 0, 0, 0], ["Zn", "4c", 0, 0.5402, 0.25], ["Te", "4c", 0, 0.9419, 0.25], ["Te", "8f", 0, 0.3775, 0.5562]], "relaxed_in": "r²SCAN+rVV10", "starting_structure": "a measured one from the Crystallography Open Database"}, "values": {"conductivity_W_per_m_K": 1.2, "conductivity_by_axis_W_per_m_K": {"a": 1.9, "b": 0.47, "c": 1.1}, "isotopically_pure_conductivity_W_per_m_K": 1.2, "conductivity_in_100_nm_grains_W_per_m_K": 0.93, "conductivity_by_axis_within_one_100_nm_grain_W_per_m_K": {"a": 1.5, "b": 0.38, "c": 0.95}, "frequency_below_which_heat_is_carried_in_100_nm_grains_cm-1": {"50%": 36, "90%": 86}, "percent_of_heat_by_the_lowest_three_branches_in_100_nm_grains": 48, "lattice_thermal_diffusivity_mm2_per_s": 1.0, "isochoric_heat_capacity_MJ_per_m3_K": 1.15, "heat_carriers": {"median_free_path_nm": 16, "median_speed_km_per_s": 1.3, "median_lifetime_ps": 12, "percent_of_heat_capacity_that_carries_half_the_heat": 2.3}, "heat_carriers_along_the_best_direction": {"median_speed_km_per_s": 1.2, "median_lifetime_ps": 12, "percent_of_heat_capacity_that_carries_half_the_heat": 1.5}, "heat_carriers_along_the_worst_direction": {"median_speed_km_per_s": 0.71, "median_lifetime_ps": 15, "percent_of_heat_capacity_that_carries_half_the_heat": 0.6}, "frequency_below_which_heat_is_carried_cm-1": {"50%": 32, "90%": 80}, "percent_of_heat_by_frequency_cm-1": {"0 to 20": 26, "20 to 40": 38, "40 to 60": 17, "60 to 80": 9, "80 to 100": 4, "100 to 120": 2, "over 120": 4}, "percent_of_heat_by_branch": {"1": 16, "2": 19, "3": 21, "4": 9, "5": 8, "6": 2, "7 to 36": 26}, "modes_that_carry_the_most_heat": [{"branch": 3, "at": "q = (1/15, 0, 0)", "equivalent_wavevectors": 2, "frequency_cm-1": 16, "speed_km_per_s": 3.0, "lifetime_ps": 96, "percent_of_heat": 4.0}, {"branch": 2, "at": "q = (1/15, 1/5, 1/5)", "equivalent_wavevectors": 8, "frequency_cm-1": 17, "speed_km_per_s": 1.8, "lifetime_ps": 30, "percent_of_heat": 1.4}, {"branch": 4, "at": "q = (2/15, 1/5, 1/5)", "equivalent_wavevectors": 8, "frequency_cm-1": 35, "speed_km_per_s": 2.5, "lifetime_ps": 19, "percent_of_heat": 1.4}, {"branch": 2, "at": "q = (1/15, 0, 1/5)", "equivalent_wavevectors": 4, "frequency_cm-1": 16, "speed_km_per_s": 1.9, "lifetime_ps": 47, "percent_of_heat": 1.4}, {"branch": 3, "at": "q = (1/15, 1/5, 0)", "equivalent_wavevectors": 4, "frequency_cm-1": 18, "speed_km_per_s": 2.8, "lifetime_ps": 23, "percent_of_heat": 1.4}, {"branch": 3, "at": "q = (0, 0, 1/5)", "equivalent_wavevectors": 2, "frequency_cm-1": 19, "speed_km_per_s": 2.8, "lifetime_ps": 30, "percent_of_heat": 1.2}, {"branch": 3, "at": "q = (1/15, 1/5, 1/5)", "equivalent_wavevectors": 8, "frequency_cm-1": 24, "speed_km_per_s": 2.4, "lifetime_ps": 15, "percent_of_heat": 1.2}, {"branch": 2, "at": "q = (1/15, 0, 0)", "equivalent_wavevectors": 2, "frequency_cm-1": 9, "speed_km_per_s": 1.7, "lifetime_ps": 89, "percent_of_heat": 1.2}], "heat_capacity_weighted_anharmonic_linewidth_percent_of_frequency": 2.2, "cubic_forces_at_classical_thermal_displacements_percent_of_harmonic": 22, "four_phonon_percent_of_heat_carrying_phonons_scattering": 11, "tunnelling_percent_of_conductivity": 6}, "ground_state": {"method": "r²SCAN+rVV10", "program": "our DFT code", "energy_above_hull_meV_per_atom": 0, "magnetic_order_without_4f_moments": "none"}, "notes_on_the_results": {"notes": ["The conductivity would be 13% higher without four-phonon scattering, and 2% lower in the relaxation-time approximation.", "Our own correction for the longest sound waves, which phono3py's mesh samples poorly, gives 8% of the conductivity.", "The grains' walls are taken to scatter every phonon. The conductivity in grains includes 0.08 W/(m K) of tunnelling, which was calculated again with the walls' scattering added to the modes' widths. The values by axis within one grain include tunnelling.", "Tunnelling isn't calculated again for the mean values without four-phonon scattering and with one isotope of each element, but is held at 0.08 W/(m K).", "By the fitted force constants, the lowest optical mode at Γ is 29 cm⁻¹, with 39% of its kinetic energy on Te (28% on Te2 and 12% on Te1), 31% on Ho and 30% on Cs; and the lowest mode of the waves that double the cell, at the zone-boundary point q = (1, 0, 0) ≡ (0, 1, 0), is 16 cm⁻¹, moving the atoms mostly along c, with 55% of its kinetic energy on Te (30% on Te2 and 25% on Te1) and 32% on Ho. Under 40 cm⁻¹ the fit can be off by tens of cm⁻¹, and can hide a weak instability. A mode can be low because its atoms are heavy, so these shares needn't show which atom is held most loosely.", "A separate calculation of its harmonic spectrum, by frozen waves, found no imaginary mode at its own wavevectors.", "The remaining notes are on the crystal's structure and ground state.", "The ground state's band edges weren't searched for again with spin–orbit coupling, so its gap with that may be too wide."]}, "run_times": {"this_property": ["Drawing of randomly displaced supercells: 1 s on 4 vCPUs (AMD EPYC).", "Our DFT code, r²SCAN+rVV10 single point, 122 runs: from 8 s (36 atoms, 2×2×2 k-mesh) to 54 s (60 atoms, 12 k-points) on 16 vCPUs, summing to 40 min.", "Our DFT code, r²SCAN DFPT permittivity and Born charges with their ground state (12 atoms, 48 k-points, 768-point k-mesh for the field's response in a reduced basis): 4.5 min on 16 vCPUs (AMD EPYC).", "phono3py and FourPhonon, phonon Boltzmann transport with three-phonon scattering and randomly sampled four-phonon processes, after a fit of force constants to given forces (12 atoms, 750 three-phonon q-points): 3.9 min on 16 vCPUs (AMD EPYC).", "Together these used 13 vCPU-hours."]}}